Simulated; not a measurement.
{"series": "Ni adatoms on metals' fcc (110) faces", "what_changes": "the substrate's metal", "about": "These values are gathered from the members' own records, and the series may have further members that aren't given here. A pair of members is compared in the methods that have both. The methods disagree on it if two put it in opposite orders, each by more than any stated margin, and it's otherwise too close to tell if one is within that margin. Signs are counted likewise. A percentage is null where the mean size is within the margin. Agreement between methods doesn't show that they're right.", "quantities": [{"quantity": "barrier for hopping, in the easiest direction, in eV", "methods_and_checks": ["Plane-wave PAW in the DFT code. Sites and paths were searched on a learned potential that was corrected to each member's first method, and were converged in every semilocal one, while any hybrid's values are single points. A barrier for hopping is the highest saddle on the lowest route that was found from the adatom's lowest site to a copy of it, less that site's energy. On flat faces, mostly of metals, r²SCAN+rVV10's barriers have a median error of 26% against 87 measurements, which misses our mark of 20%."], "members": [{"member": "Al(110)", "note": "Its own record lists a doubt, and the adatom is only metastable on the surface. A rearranged structure has an adsorption energy of -5.51 eV in r²SCAN+rVV10.", "r²SCAN+rVV10": 0.695, "PBEsol": 0.641, "RPBE": 0.62}, {"member": "Ni(110)", "RPBE": 0.324, "r²SCAN+rVV10": 0.361}, {"member": "Cu(110)", "r²SCAN+rVV10": 0.325, "PBEsol": 0.375, "RPBE": 0.315}, {"member": "Rh(110)", "note": "Its own record lists a doubt.", "PBEsol": 0.541, "r²SCAN+rVV10": 0.433, "RPBE": 0.452}, {"member": "Ag(110)", "note": "Its own record lists a doubt, and the adatom is only metastable on the surface. A rearranged structure has an adsorption energy of -3.42 eV in r²SCAN+rVV10.", "r²SCAN+rVV10": 0.289, "PBEsol": 0.364, "RPBE": 0.291}, {"member": "Ir(110)", "note": "Its own record lists a doubt.", "PBEsol": 0.753, "r²SCAN+rVV10": 0.677, "RPBE": 0.656}], "agreement": {"margin": 0.02, "RPBE against r²SCAN+rVV10": {"on_each_member's_sign": {"agree": 6, "disagree": 0}, "on_each_pair's_order": {"agree": 13, "disagree": 0, "too_close_to_tell": 2}, "mean_difference": -0.0203, "mean_absolute_difference_as_percent_of_the_mean_size": 5.9, "mean_absolute_difference_in_changes_between_members_as_percent_of_their_mean_size": 18.9}, "PBEsol against r²SCAN+rVV10": {"on_each_member's_sign": {"agree": 5, "disagree": 0}, "on_each_pair's_order": {"agree": 8, "disagree": 0, "too_close_to_tell": 2}, "mean_difference": 0.051, "mean_absolute_difference_as_percent_of_the_mean_size": 15.0, "mean_absolute_difference_in_changes_between_members_as_percent_of_their_mean_size": 30.1}}}, {"quantity": "barrier for hopping, in any other direction, in eV", "methods_and_checks": ["Plane-wave PAW in the DFT code. Sites and paths were searched on a learned potential that was corrected to each member's first method, and were converged in every semilocal one, while any hybrid's values are single points. A barrier for hopping is the highest saddle on the lowest route that was found from the adatom's lowest site to a copy of it, less that site's energy. On flat faces, mostly of metals, r²SCAN+rVV10's barriers have a median error of 26% against 87 measurements, which misses our mark of 20%."], "members": [{"member": "Al(110)", "note": "Its own record lists a doubt, and the adatom is only metastable on the surface. A rearranged structure has an adsorption energy of -5.51 eV in r²SCAN+rVV10.", "r²SCAN+rVV10": 1.568, "PBEsol": 1.454, "RPBE": 1.249}, {"member": "Ni(110)", "RPBE": 1.269, "r²SCAN+rVV10": 1.32}, {"member": "Cu(110)", "r²SCAN+rVV10": 1.477, "PBEsol": 1.785, "RPBE": 1.44}, {"member": "Rh(110)", "note": "Its own record lists a doubt.", "PBEsol": 1.452, "r²SCAN+rVV10": 1.35, "RPBE": 1.141}, {"member": "Ag(110)", "note": "Its own record lists a doubt, and the adatom is only metastable on the surface. A rearranged structure has an adsorption energy of -3.42 eV in r²SCAN+rVV10.", "r²SCAN+rVV10": 1.283, "PBEsol": 1.615, "RPBE": 1.184}, {"member": "Ir(110)", "note": "Its own record lists a doubt.", "PBEsol": 1.42, "r²SCAN+rVV10": 1.34, "RPBE": 1.132}], "agreement": {"margin": 0.02, "RPBE against r²SCAN+rVV10": {"on_each_member's_sign": {"agree": 6, "disagree": 0}, "on_each_pair's_order": {"agree": 8, "disagree": 4, "too_close_to_tell": 3}, "mean_difference": -0.154, "mean_absolute_difference_as_percent_of_the_mean_size": 11.1, "mean_absolute_difference_in_changes_between_members_as_percent_of_their_mean_size": 104.6}, "PBEsol against r²SCAN+rVV10": {"on_each_member's_sign": {"agree": 5, "disagree": 0}, "on_each_pair's_order": {"agree": 4, "disagree": 4, "too_close_to_tell": 2}, "mean_difference": 0.142, "mean_absolute_difference_as_percent_of_the_mean_size": 13.3, "mean_absolute_difference_in_changes_between_members_as_percent_of_their_mean_size": 158.4}}}, {"quantity": "barrier for exchange with a surface atom, in eV", "methods_and_checks": ["Plane-wave PAW in the DFT code. Sites and paths were searched on a learned potential that was corrected to each member's first method, and were converged in every semilocal one, while any hybrid's values are single points. In an exchange the adatom takes a surface atom's place, and that atom becomes the adatom. On flat faces, mostly of metals, r²SCAN+rVV10's barriers have a median error of 26% against 87 measurements, which misses our mark of 20%."], "members": [{"member": "Al(110)", "note": "Its own record lists a doubt, and the adatom is only metastable on the surface. A rearranged structure has an adsorption energy of -5.51 eV in r²SCAN+rVV10.", "r²SCAN+rVV10": 0.532, "PBEsol": 0.444, "RPBE": 0.47}, {"member": "Ni(110)", "RPBE": 0.453, "r²SCAN+rVV10": 0.461}, {"member": "Cu(110)", "r²SCAN+rVV10": 0.344, "PBEsol": 0.361, "RPBE": 0.293}, {"member": "Rh(110)", "note": "Its own record lists a doubt.", "PBEsol": 0.985, "r²SCAN+rVV10": 0.692, "RPBE": 0.815}, {"member": "Ag(110)", "note": "Its own record lists a doubt, and the adatom is only metastable on the surface. A rearranged structure has an adsorption energy of -3.42 eV in r²SCAN+rVV10.", "r²SCAN+rVV10": 0.271, "PBEsol": 0.315, "RPBE": 0.224}, {"member": "Ir(110)", "note": "Its own record lists a doubt.", "PBEsol": 1.378, "r²SCAN+rVV10": 1.219, "RPBE": 1.177}], "agreement": {"margin": 0.02, "RPBE against r²SCAN+rVV10": {"on_each_member's_sign": {"agree": 6, "disagree": 0}, "on_each_pair's_order": {"agree": 14, "disagree": 0, "too_close_to_tell": 1}, "mean_difference": -0.0145, "mean_absolute_difference_as_percent_of_the_mean_size": 9.5, "mean_absolute_difference_in_changes_between_members_as_percent_of_their_mean_size": 18.1}, "PBEsol against r²SCAN+rVV10": {"on_each_member's_sign": {"agree": 5, "disagree": 0}, "on_each_pair's_order": {"agree": 10, "disagree": 0}, "mean_difference": 0.085, "mean_absolute_difference_as_percent_of_the_mean_size": 19.7, "mean_absolute_difference_in_changes_between_members_as_percent_of_their_mean_size": 40.3}}}, {"quantity": "adsorption energy, in eV", "methods_and_checks": ["Plane-wave PAW in the DFT code. Sites and paths were searched on a learned potential that was corrected to each member's first method, and were converged in every semilocal one, while any hybrid's values are single points. An adsorption energy is from the clean slab and the free atom, and is negative where the atom binds. Against 26 measured adsorption energies of metal atoms, nearly all on metals, r²SCAN+rVV10's median error is 26% (0.53 eV; always guessing the measured median gives 15%), and it binds too strongly in 21. That misses our mark of 10%."], "members": [{"member": "Al(110)", "note": "Its own record lists a doubt, and the adatom is only metastable on the surface. A rearranged structure has an adsorption energy of -5.51 eV in r²SCAN+rVV10.", "r²SCAN+rVV10": -5.167, "PBEsol": -5.904, "RPBE": -4.732}, {"member": "Ni(110)", "RPBE": -3.743, "r²SCAN+rVV10": -4.171}, {"member": "Cu(110)", "r²SCAN+rVV10": -3.804, "PBEsol": -4.474, "RPBE": -3.278}, {"member": "Rh(110)", "note": "Its own record lists a doubt.", "PBEsol": -5.135, "r²SCAN+rVV10": -4.455, "RPBE": -3.855}, {"member": "Ag(110)", "note": "Its own record lists a doubt, and the adatom is only metastable on the surface. A rearranged structure has an adsorption energy of -3.42 eV in r²SCAN+rVV10.", "r²SCAN+rVV10": -3.284, "PBEsol": -3.894, "RPBE": -2.676}, {"member": "Ir(110)", "note": "Its own record lists a doubt.", "PBEsol": -5.575, "r²SCAN+rVV10": -4.912, "RPBE": -4.278}], "agreement": {"margin": 0.02, "all methods": {"on_each_member's_sign": {"agree": 6, "disagree": 0}, "on_each_pair's_order": {"agree": 15, "disagree": 0}}, "RPBE against r²SCAN+rVV10": {"on_each_member's_sign": {"agree": 6, "disagree": 0}, "on_each_pair's_order": {"agree": 15, "disagree": 0}, "mean_difference": 0.538, "mean_absolute_difference_as_percent_of_the_mean_size": 12.5, "mean_absolute_difference_in_changes_between_members_as_percent_of_their_mean_size": 12.5}, "PBEsol against r²SCAN+rVV10": {"on_each_member's_sign": {"agree": 5, "disagree": 0}, "on_each_pair's_order": {"agree": 10, "disagree": 0}, "mean_difference": -0.672, "mean_absolute_difference_as_percent_of_the_mean_size": 15.5, "mean_absolute_difference_in_changes_between_members_as_percent_of_their_mean_size": 5.6}}}]}